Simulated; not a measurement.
{"formula": "Rh2AuZn8", "space_group": "C2/m", "property": "Mössbauer parameters", "of": {"nucleus": "197Au"}, "method": {"name": "r²SCAN", "program": "dft", "known_error": "Those of linear gold(I) were 11 to 38% too small, and those of square-planar gold(III) up to 1.9 mm/s off, most of all where the measured one is near zero."}, "notes": ["Spin–orbit coupling is left out, which can move the gradients at and beside Au. In our tests it moved some heavy elements' by next to nothing, and Bi's in Bi₂Se₃ by over half.", "The line was fitted to shifts from −1.47 to +2.45 mm/s, so one outside that range may be further off."], "structure": {"cell": {"a": 13.298, "b": 4.003, "c": 6.437, "beta": 114.26}, "sites": [["Rh", "4i", 0.2836, 0, 0.347], ["Au", "2a", 0, 0, 0], ["Zn", "4i", 0.108, 0, 0.4489], ["Zn", "4i", 0.1807, 0, 0.899], ["Zn", "4i", 0.3522, 0, 0.7952], ["Zn", "4i", 0.4625, 0, 0.2787]], "relaxed_in": "r²SCAN", "starting_structure": "a calculated one from the Alexandria database"}, "values": {"sites": {"Au": {"isomer_shift_mm_per_s": null, "quadrupole_splitting_mm_per_s": -1.08, "Vzz_1e21_V_per_m2": -10.0, "asymmetry": 0.3, "Vzz_axis": "at 48° to its shortest bond (to Zn)"}}}, "ground_state": {"method": "r²SCAN", "program": "dft", "energy_above_hull_meV_per_atom": 51, "magnetic_order": "none"}, "notes_on_the_results": {"notes": ["The parameters are for atoms at rest. Velocities are for the γ ray of 77.3 keV. The splitting has the sign of eQVzz, for the ground level's tabulated quadrupole moment Q of +547 mb (Stone, IAEA, INDC(NDS)-0833, 2021).", "At Au the isomer shift comes out as +2.75 mm/s.", "By Löwdin's projections in the DFT code, Au's d orbitals hold 9.76 electrons, and dxy + dx²−y² − (dxz + dyz)/2 − dz² is +0.01, with z along the axis of Vzz. These counts move charge from anions to cations, so they compare only between sites with like neighbours, and to about 0.03 electron. A positive imbalance makes Vzz more positive, but uneven p orbitals, which aren't counted, often outweigh it.", "The isomer shift is against a source in Pt, from the density at the nucleus by a straight line that is fitted to the measured shifts of 12 sites. It misses those by nearly a fifth of their range, so the shift isn't given as a value."]}, "run_times": {"this_property": ["r²SCAN single point with electric field gradients (11 atoms, 1,296 k-points): 2.0 min on 4 vCPUs (Intel Xeon).", "r²SCAN single point with electric field gradients on a coarser k-mesh as a check (11 atoms, 576 k-points): 54 s on 4 vCPUs (Intel Xeon).", "r²SCAN single point (11 atoms, 576 k-points): 27 s on 16 vCPUs (Intel Xeon).", "Together these used 19 vCPU-minutes."]}}